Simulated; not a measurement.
{"formula": "Si2ON2", "space_group": "Cmc2_1", "property": "point defect", "of": {"defect": "Zn on Si's site"}, "method": {"name": "r²SCAN supercell at one k-point, searched from several starting structures in PBEsol, corrected for its size, and set against HSE06's band edges, with the energies of the states that are stable or nearly so from a larger supercell of 160 atoms", "program": "VASP 6.6.1, with our DFT code for the band edges and the permittivity, and pydefect 0.10.1 for the correction", "known_error": "This sort of defect wasn't checked systematically, but donors' levels deeper than 0.1 eV were 0.4 eV from measured ones on average, and anion vacancies' 0.6 eV, and localised holes were up to 0.8 eV too deep; formation energies were 0.5 eV off for Schottky and Frenkel pairs, nearly all in halides, and a like calculation of neutral oxygen vacancies was 0.8 eV off; those tests had no larger supercell."}, "notes": ["Charges from +4 to −2 were calculated, in a supercell of 80 atoms whose images lie 10.5 Å apart. There, at one mean-value k-point, away from Γ, VASP relaxed 56 defect structures with PBEsol, and then, with r²SCAN, the best at each charge that the defect held. A relaxation stops, often at its first step in the second functional, once it is predicted to gain under 4 meV more in the first or 8 meV in the second, and that gain is counted. One that runs out of steps may have up to 50 meV left. The size correction (after Kumagai and Oba) uses a static permittivity of 5.3 to 6.4 by axis.", "The remaining notes are on the crystal's structure and ground state.", "The gap in r²SCAN is typically 20 to 30% too narrow, by our tests."], "caution": "Some of these results are doubtful; see the notes after them.", "structure": {"cell": {"a": 8.885, "b": 5.501, "c": 4.856}, "sites": [["Si", "8b", 0.1768, 0.1506, 0], ["O", "4a", 0, 0.2108, 0.0513], ["N", "8b", 0.2183, 0.1241, 0.6552]], "relaxed_in": "r²SCAN", "starting_structure": "a measured one from the Crystallography Open Database"}, "values": {"host_band_gap_eV": 6.61, "stable_charges": null, "transition_levels": [{"charges": "0/-1", "above_valence_band_eV": null, "below_conduction_band_eV": null}, {"charges": "-1/-2", "above_valence_band_eV": 2.58, "below_conduction_band_eV": 4.03, "kind": "hole localised at the defect"}], "formation_energy_with_fermi_level_at_valence_band_top_eV": {"0": null, "-1": 6.97, "-2": 9.55}, "formation_energy_with_fermi_level_in_mid_gap_eV": 2.94, "growth_for_these_energies": {"favours_the_defect": "most", "chemical_potentials_from_elements_at_0_K_eV": {"Zn": -0.1, "Si": -1.71}, "in_equilibrium_with": ["N₂ gas at 1000 K and 1 bar", "solid SiO₂ from the Materials Project", "solid ZnSiN₂ from the Materials Project"]}, "unpaired_electrons": {"-1": 1, "-2": 0}, "capture_of_a_carrier": {"charge_before": -1, "captures": "electron", "zero_phonon_line_eV": 4.03, "relaxation_energy_eV": 0.87, "mean_phonon_energy_meV": 99, "huang_rhys_factor": 8.8, "classical_barrier_to_nonradiative_capture_eV": 2.86, "emission_peak_if_radiative_eV": 3.16, "emission_width_at_300_K_eV": 0.71}}, "ground_state": {"method": "r²SCAN", "program": "our DFT code", "energy_above_hull_meV_per_atom": 0, "magnetic_order": "none"}, "notes_on_the_results": {"notes": ["Aligned by the mean electrostatic potential, HSE06's valence-band top lies 0.71 eV below r²SCAN's, and its conduction-band bottom 0.27 eV above r²SCAN's, whose gap is 5.63 eV with the supercell's settings. Unless it is said below, a deep level stays put while those edges move, so its depth changes by that edge's shift.", "With r²SCAN, VASP also relaxed the states that are stable or nearly so in a larger supercell, of 160 atoms whose images lie 13.2 Å apart, and corrected them likewise. That changed their energies by −0.09 eV at +1, −0.04 eV at −1 with the hole trapped, −0.06 eV at −1 with the hole trapped in another way and −0.15 eV at −2. The results include those changes, while the structures, the relaxation that follows a capture and any other state's energy are the first cell's. Counting from the valence-band top, the first cell alone gave (+1/−1) unsettled at 0.86 eV; (−1/−2) at 2.67 eV. A still larger cell might move the formation energy by up to as much again, either way.", "The level (0/−1) isn't given: a further hole may well be held like the one before it, but this method can't show how deeply. At the level (−1/−2) the hole is localised on a single N (one with 2 Si and 1 Zn neighbours). Its energy is taken from the orbital that it empties, in the distorted cell with that orbital filled, since r²SCAN would spread it out, and moves with the valence-band top from r²SCAN to HSE06.", "At a charge of −2, it has 1 O at 1.89 Å and 3 N at 1.92 to 1.95 Å, where Si had 1 O at 1.62 Å and 3 N at 1.72 Å. At a charge of +1, with three unpaired electrons and 66% of the atoms' spin on three N, it has 1 O at 1.83 Å and 3 N at 1.90 to 1.96 Å, where Si had 1 O at 1.62 Å and 3 N at 1.72 Å. At a charge of −1 the defect has the localised hole. 65% of its orbital is on one N, with 11% on one Zn nearby. The N's 2 bonds to Si, of 1.65 Å, lengthen by 0.07 Å, and its bond to Zn, of 1.95 Å, lengthens by 0.02 Å.", "At a charge of +2 it or the atoms near it can rearrange, but the best such structure that was found misses being stable by 0.63 eV where it comes nearest: it has 1 O at 1.79 Å and 1 N at 1.87 Å, where Si had 1 O at 1.62 Å and 3 N at 1.72 Å (of which 2 N are now 2.62 to 3.06 Å away), and lies 1.3 Å off the site, and one N atom has moved 1.4 Å off its site, and two N have formed a bond of 1.25 Å.", "At a charge of −1 the defect can capture an electron from the conduction-band bottom, which frees 4.03 eV. The atoms then move, by 1.3 amu^½ Å in mass-weighted distance, and give 0.87 eV to phonons, so the emission peaks at 3.16 eV. Of that relaxation, 0.30 eV is the correction for the cell's size, mostly for the ions' polarisation beyond it. The motion and its forces are only those within the cell. By the forces that set off that motion, the phonons' mean energy is 99 meV, and so the Huang–Rhys factor is 8.8. That makes the band 0.69 eV wide at half its height in the cold, and 0.71 eV at 300 K. The two states' parabolas cross 2.9 eV up, which is the classical barrier to capture without light. Any error in HSE06's gap passes into these energies. Stiff modes rule the phonons' mean energy, so the Huang–Rhys factor is a lower bound. The electron is taken from its band's edge, though by this method it first traps itself in this crystal, by perhaps 0.17 eV, which would lower the zero-phonon line by as much. In our tests in GaN, this method's emission peaks were 0.15 to 0.9 eV too low.", "These further numbers aren't settled. A state at a charge of 0 isn't counted, since this method can't put a further, loosely held hole on the same footing as the trapped first one. If it is counted, then by r²SCAN's own states, at +4, +3, +2, +1, 0, −1 and −2, without the trapped one, (+1/0) lies 0.81 eV above the valence-band top, and (0/−1) lies 1.41 eV above the valence-band top.", "At a charge of +1, but for the move of the valence-band top to HSE06's, holes are bound hardly more deeply than in the perfect crystal, if at all, and may lie on the host. So that charge isn't counted. By this method a hole also traps itself in the perfect crystal, by 0.26 eV, so no more than the rest of its depth binds it to the defect. Whether a charge more positive than 0 is stable isn't known, since that turns on an energy that this method can't give.", "These numbers aren't settled, and are only for information. The charges that came out stable are +1, −1 and −2. With the Fermi level at the valence-band top, the formation energy came out at 6.44 eV at a charge of +4, 6.63 eV at +3, 5.86 eV at +2, 5.23 eV at +1 and 6.72 eV or less at 0. A bound isn't a run's energy, but that of the next charge with a weakly bound carrier added. Counted from the valence-band top, the runs put the level (+1/−1) at 0.87 eV.", "N₂ and O₂ are taken as no richer than at 1000 K and 1 bar, and all else is at 0 K. With the Fermi level less than 1.83 eV below the conduction-band bottom its energy is below zero, so it would form until it had pushed the Fermi level back.", "The size correction reaches 1.6 eV in the first supercell, so the energy at a charge of −2 is less sure. No charge more negative than −2 was calculated, so any level at which this Zn takes electrons into its own s shell is missing. Each charge's spin was chosen at a k-point that splits degenerate levels, and in PBEsol unless another came close there, so a higher one may be the true one. Only the nearest neighbours are listed, so longer bonds may be left out. HSE06 often makes so wide a gap too narrow, by a few tenths of an eV or, in the widest, by over 2 eV, so levels may lie further from one edge or both than is given, and one just inside the true gap may be missed. The edges' error also passes into the formation energies of charged states, and of those with a shallow or localised carrier.", "This defect has no settled list of stable charges in r²SCAN or HSE06, so the functionals aren't compared on those, or on whether it has donor or acceptor levels. The one level that can be compared is (−1/−2): r²SCAN and HSE06 put it 39% and 29% of the way up their gaps, and differ by 10% of the gap. Levels that aren't settled in r²SCAN or HSE06 are left out of this comparison, and the functionals may differ more on those. These results aren't independent: the hybrid starts from r²SCAN's structures and spins and tries no other charge, and r²SCAN takes HSE06's band edges. The defect wasn't calculated in DD-RSH-CAM.", "Across a series of dopants on Si's site in this crystal, r²SCAN, HSE06 and DD-RSH-CAM mostly agree on the trend of the levels that all three give as values. Among 9 dopants, 36 pairs of those levels have the same charges and lie at least 5% of the gap apart in some functional, and all three put 34 of these pairs in the same order. That leaves out any level that one of them doesn't settle, on which they may agree less. On whether a dopant can turn positive, negative, both or neither anywhere in the gap, they agree for 6 of the 7 whose stable charges all three give."]}, "run_times": {"this_property": ["Our DFT code, r²SCAN single point (10 atoms, 72 k-points): 4 s on 4 vCPUs (AMD EPYC).", "Our DFT code, HSE06 single point with band energies (10 atoms, 60 k-points, bands at 2 k-points): 28 s on 16 vCPUs (AMD EPYC).", "Our DFT code, r²SCAN single point with band energies (10 atoms, 180 k-points, bands at 4 k-points): 5 s on 4 vCPUs (AMD EPYC).", "Our DFT code, r²SCAN DFPT Γ-point phonons, permittivity and Born charges with their ground state (10 atoms, 72 k-points, further k-points of its own for the field's response): 14 s on 16 vCPUs (AMD EPYC).", "pydefect, finite-size charge corrections, 61 runs: 1 to 5 s each on 4 vCPUs, summing to 2.3 min.", "Its runs, timed or not, include those on the perfect crystal, and any on an element, but not those behind its hull of competing phases."]}}